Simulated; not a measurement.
{"formula": "Mg2Al17", "space_group": "R-3m", "property": "optical response and colour of a metal", "method": {"name": "r²SCAN", "program": "dft", "known_error": "In our tests on 21 metals, its reflectance near 633 nm missed the measured one by 4 percentage points in the median, but by 19 to 28 in copper, TiN and AuAl₂, and in an earlier test by 38 in VN."}, "notes": ["The spectrum is that of independent particles, without local fields or spin–orbit coupling. The free electrons' damping isn't calculated, but taken as 0.1 eV. The transitions between bands are smeared by 0.1 eV, and their lifetimes, which would smooth peaks and dips, are left out.", "A reflectance is a flat surface's at normal incidence, and the colour is that of its mirror reflection in daylight. They and ε are means over polarisations. The film is free-standing and has that mean ε, and the sunlight is AM1.5G. The sphere is far smaller than the wavelength, and a value for a range is a mean over photon energy.", "The lowest plasmon is taken as the first energy at which ε₁ rises through zero with an ε₂ under 2, or under 5 if that zero is sharp. The strongest peak of energy loss can lie far higher. Over 8 eV ε₁ often grazes zero, so the plasmon can be many eV wide, and another zero could have counted. Its energy hasn't been tested against measurement."], "values": {"unscreened_plasma_energy_of_free_electrons_eV": 7.34, "least_unscreened_plasma_energy_over_polarisations_eV": 7.2, "polarisation_of_plasmon_and_onset": "none, as they are those of the mean ε", "lowest_plasmon_eV": 14.99, "interband_onset_eV": null, "reflectance_percent": {"450 nm": 88, "550 nm": 87, "633 nm": 87, "650 nm": 87}, "permittivity_at_633_nm": {"ε1": -45, "ε2": 24}, "interband_ε2": {"0.5 eV": 259, "0.75 eV": 124, "1 eV": 78, "1.25 eV": 57, "1.5 eV": 42, "2 eV": 23, "3 eV": 7.5, "5 eV": 1.6}, "plasmonic_quality_−ε1/ε2_at_633_nm": 1.8, "colour_CIELAB": {"L*": 95, "a*": 0, "b*": 0, "C*": 0}, "sunlight_absorbed_by_an_opaque_piece_percent": 11, "daylight_through_a_10_nm_film_percent": 10, "width_of_hyperbolic_range_eV": 0.0, "absorption_of_a_small_sphere_in_water_um2_per_um3": {"400 to 700 nm": 3.8, "700 to 1350 nm": 0.99}, "mean_interband_ε2_from_800_to_2500_nm": 96}, "structure": {"cell": {"a": 9.187, "c": 13.876}, "sites": [["Mg", "6c", 0, 0, 0.3782], ["Al", "6c", 0, 0, 0.0973], ["Al", "9d", 0.5, 0, 0.5], ["Al", "18f", 0.3108, 0, 0], ["Al", "18h", 0.1662, 0.8338, 0.4898]], "relaxed_in": "r²SCAN", "starting_structure": "a calculated one from the Alexandria database"}, "ground_state": {"method": "r²SCAN", "program": "dft", "energy_above_hull_meV_per_atom": 104, "magnetic_order": "none"}, "notes_on_the_results": {"notes": ["The free electrons' plasma energy is 7.34 eV (7.4 across c and 7.2 along c). With the transitions between bands, the lowest plasmon lies at 14.99 eV, where the mean ε₁ rises through zero and ε₂, with the free electrons' part, is 0.04.", "The mean ε₂ of the transitions between bands is already over 1 at 0.3 eV, the lowest energy that is looked at, so no onset is given. A clear window, in which it stays under 1 just above the plasmon, is looked for only where the plasmon lies under 5 eV.", "At 633 nm, depending on the polarisation, it reflects 87% across c and 89% along c, a contrast of 2 points.", "The absorption of a small sphere of it in water has no strong, clear peak between 0.5 and 5 eV, but rises to 39 μm² per μm³ by 5 eV. The sphere's plasmon needs ε₁ near −3.5 and a small ε₂."]}, "run_times": {"this_property": ["r²SCAN single point with independent-particle optics (19 atoms, 6×6×6 k-mesh, 138 bands, k·p interpolation between the k-points): 57 s on 16 vCPUs (AMD EPYC)."]}}